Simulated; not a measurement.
{"formula": "TiRh6Zn5", "space_group": "Cmmm", "property": "electric field gradients and quadrupole couplings", "method": {"name": "r²SCAN", "program": "dft", "known_error": "In our tests on 74 crystals, 83 quadrupole couplings of various elements lay typically 10% from the measured ones, and within 25% four times in five, though small ones can be far off."}, "notes": ["The gradients are for atoms at rest. Vzz is the tensor's principal value of largest size. A coupling is the size of eQVzz/h, for the isotope's tabulated quadrupole moment Q (Stone, IAEA, INDC(NDS)-0833, 2021). A site's number counts its element's sites in the structure's order."], "caution": "Some of these results are doubtful; see the notes after them.", "structure": {"cell": {"a": 4.242, "b": 12.676, "c": 6.004}, "sites": [["Ti", "2a", 0, 0, 0], ["Rh", "4l", 0, 0.5, 0.2501], ["Rh", "8n", 0, 0.1662, 0.2497], ["Zn", "2d", 0, 0, 0.5], ["Zn", "4i", 0, 0.333, 0], ["Zn", "4j", 0, 0.3336, 0.5]], "relaxed_in": "r²SCAN", "starting_structure": "a calculated one from the Alexandria database"}, "values": {"sites": {"Ti": {"Vzz_1e21_V_per_m2": -0.19, "asymmetry": 0.05, "isotope": "49Ti", "quadrupole_coupling_size_MHz": 1.15, "highest_NQR_line_MHz": 0.247}, "Rh1": {"Vzz_1e21_V_per_m2": -3.56, "asymmetry": 0.48}, "Rh2": {"Vzz_1e21_V_per_m2": 3.61, "asymmetry": 0.04}, "Zn1": {"Vzz_1e21_V_per_m2": 1.52, "asymmetry": 0.08, "Vzz_axis": "along a", "isotope": "67Zn", "quadrupole_coupling_size_MHz": 4.48, "highest_NQR_line_MHz": 1.34}, "Zn2": {"Vzz_1e21_V_per_m2": 0.43, "asymmetry": 0.63, "Vzz_axis": "along c", "isotope": "67Zn", "quadrupole_coupling_size_MHz": 1.26, "highest_NQR_line_MHz": 0.354}, "Zn3": {"Vzz_1e21_V_per_m2": -0.7, "asymmetry": 0.8, "Vzz_axis": "along a", "isotope": "67Zn", "quadrupole_coupling_size_MHz": 2.07, "highest_NQR_line_MHz": 0.565}}}, "ground_state": {"method": "r²SCAN", "program": "dft", "energy_above_hull_meV_per_atom": 0, "magnetic_order": "none"}, "notes_on_the_results": {"notes": ["At Zn2, a coarser mesh of k-points changes the gradient by 10%.", "At Zn3, a coarser mesh of k-points changes the gradient by 7%.", "At Ti, Rh1 and Rh2, a coarser mesh of k-points may change the gradient by up to a quarter, or by 0.04 × 10²¹ V/m² where it is small.", "Where the asymmetry is near 1, Vzz's sign and axis say little."]}, "run_times": {"this_property": ["r²SCAN single point with electric field gradients (12 atoms, 1,152 k-points): 19 s on 16 vCPUs (AMD EPYC).", "r²SCAN single point with electric field gradients (12 atoms, 540 k-points): 44 s on 4 vCPUs (AMD EPYC).", "Together these used 8.0 vCPU-minutes."]}}